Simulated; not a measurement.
{"formula": "Tl3NbS4", "space_group": "I-43m", "property": "phonon spectrum", "method": {"name": "harmonic phonons by finite displacements in r²SCAN+rVV10", "program": "Our DFT code for the forces and phonopy 4.13 for the interpolation, with our own scripts for the force constants and sums", "known_error": "In our tests of r²SCAN, 11 of 136 crystals with a measured structure had an imaginary mode, and in 7 crystals whose lowest mode was at 20i to 73i cm⁻¹, VASP's lay within 9 cm⁻¹ of it."}, "notes": ["The force constants are from frozen waves at 8 distinct wavevectors, on a superlattice that is at least 26 Å across.", "The LO–TO splitting is from Born charges and ε∞ found by perturbation theory in our DFT code with r²SCAN.", "The optical frequencies at Γ are without the shift of the longitudinal modes.", "The zone's boundary is listed only where a wave doubles the cell.", "The dispersion's lines are in the reciprocal axes of the conventional cell, and run from Γ up to the wave that doubles the primitive cell. A point with * is interpolated, which is least sure for the lowest branches, and can make a real mode imaginary. At ζ = 0 the longitudinal modes have their shift for that direction.", "A negative frequency is an imaginary one.", "The vibrations are calculated without spin–orbit coupling, which can shift them with such heavy atoms.", "The remaining notes are on the crystal's structure and ground state.", "The gap in r²SCAN+rVV10 is typically 20 to 30% too narrow, by our tests.", "With spin–orbit coupling a gap in r²SCAN+rVV10 is usually too narrow, so it needn't be nearer the real one than the gap without."], "caution": "Some of these results are doubtful; see the notes after them.", "structure": {"cell": {"a": 7.638}, "sites": [["Tl", "6b", 0, 0.5, 0.5], ["Nb", "2a", 0, 0, 0], ["S", "8c", 0.1726, 0.1726, 0.1726]], "relaxed_in": "r²SCAN+rVV10", "starting_structure": "a calculated one from the Materials Project"}, "values": {"has_imaginary_modes": true, "most_imaginary_frequency_cm-1": -6, "most_imaginary_at": "H", "highest_frequency_cm-1": 438, "optical_frequencies_at_gamma_cm-1": [29, 29, 29, 35, 35, 35, 77, 77, 77, 125, 125, 125, 156, 156, 163, 163, 163, 412, 420, 420, 420], "highest_longitudinal_frequency_at_gamma_cm-1": 438, "frequencies_at_zone_boundary_cm-1": {"H": [-6, -6, -6, 30, 30, 30, 51, 51, 51, 92, 92, 92, 130, 130, 130, 162, 162, 162, 180, 180, 413, 420, 420, 420], "N": [12, 22, 23, 31, 33, 42, 42, 43, 67, 81, 85, 100, 129, 132, 133, 153, 154, 162, 165, 168, 412, 417, 422, 430]}, "dispersion_cm-1": {"(ζ, 0, 0)": {"ζ = 0": [0, 0, 0, 29, 29, 30, 35, 35, 35, 77, 77, 114, 125, 125, 125, 156, 156, 163, 163, 171, 412, 420, 420, 438], "ζ = 1/4*": [5, 5, 26, 26, 26, 33, 40, 40, 41, 79, 79, 109, 126, 127, 127, 156, 160, 161, 161, 170, 412, 420, 420, 435], "ζ = 1/2": [1, 1, 26, 27, 27, 35, 46, 46, 58, 84, 84, 97, 128, 131, 131, 159, 159, 161, 168, 170, 413, 420, 420, 429], "ζ = 3/4*": [-5, -5, 14, 29, 29, 36, 50, 50, 54, 89, 89, 93, 130, 131, 131, 160, 160, 162, 175, 176, 413, 420, 420, 423], "ζ = 1": [-6, -6, -6, 30, 30, 30, 51, 51, 51, 92, 92, 92, 130, 130, 130, 162, 162, 162, 180, 180, 413, 420, 420, 420]}, "(ζ, ζ, 0)": {"ζ = 0": [0, 0, 0, 29, 29, 30, 35, 35, 35, 77, 77, 114, 125, 125, 125, 156, 156, 163, 163, 171, 412, 420, 420, 438], "ζ = 1/8*": [6, 14, 17, 27, 28, 34, 35, 38, 38, 77, 78, 112, 125, 126, 126, 155, 157, 162, 164, 170, 412, 419, 420, 437], "ζ = 1/4": [11, 20, 21, 29, 31, 33, 41, 43, 48, 78, 80, 108, 127, 129, 129, 153, 158, 163, 165, 167, 412, 418, 420, 434], "ζ = 3/8*": [13, 21, 22, 32, 32, 37, 43, 44, 61, 80, 83, 104, 129, 132, 132, 153, 155, 163, 165, 167, 412, 417, 421, 432], "ζ = 1/2": [12, 22, 23, 31, 33, 42, 42, 43, 67, 81, 85, 100, 129, 132, 133, 153, 154, 162, 165, 168, 412, 417, 422, 430]}, "(ζ, ζ, ζ)": {"ζ = 0": [0, 0, 0, 29, 29, 30, 35, 35, 35, 77, 77, 114, 125, 125, 125, 156, 156, 163, 163, 171, 412, 420, 420, 438], "ζ = 1/4*": [18, 18, 28, 31, 31, 32, 44, 44, 53, 80, 80, 107, 129, 130, 130, 155, 155, 164, 164, 165, 413, 419, 419, 433], "ζ = 1/2": [23, 23, 23, 39, 39, 39, 42, 42, 75, 91, 91, 91, 134, 134, 134, 152, 152, 161, 161, 161, 413, 423, 423, 423], "ζ = 3/4*": [10, 18, 18, 33, 33, 39, 47, 47, 59, 87, 91, 91, 131, 131, 133, 158, 158, 163, 169, 169, 412, 419, 424, 424], "ζ = 1": [-6, -6, -6, 30, 30, 30, 51, 51, 51, 92, 92, 92, 130, 130, 130, 162, 162, 162, 180, 180, 413, 420, 420, 420]}}, "density_of_states": {"bin_width_cm-1": 25, "percent_of_modes": [11, 23, 4, 11, 2, 12, 20, 0, 0, 0, 0, 0, 0, 0, 0, 0, 13, 4], "percent_imaginary": 0.2}, "mean_frequency_cm-1": null, "zero_point_energy_meV_per_atom": null, "vibrational_entropy_J_per_K_mol_atoms": null, "isochoric_heat_capacity_J_per_K_mol_atoms": null}, "ground_state": {"method": "r²SCAN+rVV10", "program": "our DFT code", "energy_above_hull_meV_per_atom": 0, "magnetic_order": "none"}, "notes_on_the_results": {"notes": ["There are imaginary modes at 1 of the 8 wavevectors that were calculated. The lowest calculated mode is 6i cm⁻¹ at H. It has 95% of its kinetic energy on Tl. Tl moves furthest. So the crystal would probably distort at 0 K, unless zero-point motion prevents it. Heat can make such a structure stable, which harmonic phonons can't show.", "The sums over the modes don't count as values, since they need every mode to be real. With every imaginary mode, which is 0.2% of all, taken as a real one of the same size, the sums over the zone give a mean frequency of 144 cm⁻¹, a zero-point energy of 26.7 meV per atom, and at 298 K an entropy of 46.7 and a heat capacity of 23.3 J/(K·mol of atoms). The lowest gap in the spectrum runs from 114 to 125 cm⁻¹."]}, "run_times": {"this_property": ["Our DFT code, r²SCAN+rVV10 single point, 5 runs (8 atoms, 4×4×4 k-mesh): 8 to 15 s each on 4 vCPUs (AMD EPYC), summing to 66 s.", "Our DFT code, r²SCAN+rVV10 single point, 45 runs: from 9 s (16 atoms, 32 k-points) to 19 s (32 atoms, 16 k-points) on 16 vCPUs (AMD EPYC), summing to 12 min.", "Our DFT code, r²SCAN DFPT permittivity and Born charges with their ground state (8 atoms, 4×4×4 k-mesh, further k-points of its own for the field's response): 48 s on 4 vCPUs (Intel Xeon Platinum 8375C).", "phonopy, phonon spectrum and thermal properties from given force constants (8 atoms): 2 s on 4 vCPUs (AMD EPYC).", "phonopy, phonon density of states from given force constants (8 atoms): 2 s on 4 vCPUs (AMD EPYC).", "phonopy, phonon dispersion from given force constants (8 atoms): 2 s on 4 vCPUs (AMD EPYC).", "Together these used 3.3 vCPU-hours."]}}